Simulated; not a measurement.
{"formula": "NaIn(TeO3)2", "space_group": "Pbca", "property": "the band gap as a Kohn–Sham gap plus an explicit derivative discontinuity", "method": {"name": "the GLLB-SC potential, starting from the crystal as relaxed in r²SCAN", "program": "GPAW 26.7.0", "run_in": "GLLB-SC", "in_general": "Kuisma and colleagues' potential (2010) models exact exchange, and jumps when an electron is added. It runs self-consistently on the ground state's structure, in any antiferromagnetic order, without spin–orbit coupling. Against measured gaps (Tran and Blaha's list, 2017), at measured cells, ours err by 0.35 eV without bias for 29 common s–p semiconductors. They average 0.8 eV too high for 19 wide-gap insulators, and 0.9 too low for four copper(I) compounds. GPAW gives the levels and the discontinuity, and our own scripts find the band edges. Any check in JDFTx uses pseudopotentials from an atomic solver of our own, since it can't read GPAW's files."}, "structure": {"cell": {"a": 8.314, "b": 13.644, "c": 10.667}, "sites": [["Na", "8c", 0.1072, 0.1423, 0.2675], ["In", "8c", 0.2055, 0.0136, 0.0031], ["Te", "8c", 0.0305, 0.0813, 0.7183], ["Te", "8c", 0.1529, 0.745, 0.0176], ["O", "8c", 0.001, 0.5134, 0.6269], ["O", "8c", 0.0989, 0.7329, 0.6837], ["O", "8c", 0.1047, 0.5325, 0.1338], ["O", "8c", 0.1594, 0.1683, 0.0463], ["O", "8c", 0.1839, 0.5555, 0.8304], ["O", "8c", 0.236, 0.1385, 0.4757]], "relaxed_in": "r²SCAN", "starting_structure": "a measured one from the Crystallography Open Database"}, "values": {"band_gap_in_GLLB-SC_in_eV": 5.14, "excess_of_the_least_direct_gap_over_the_band_gap_in_GLLB-SC_in_eV": 0}, "notes_on_the_results": {"notes": ["Band gap in GLLB-SC, by GPAW, on the structure that r²SCAN gave: 5.14 eV, direct, at Γ.", "The Kohn–Sham levels lie 3.72 eV apart, and the derivative discontinuity raises the empty ones by 1.41 eV.", "Band gap in r²SCAN itself, by our DFT code in the ground state: 3.55 eV, direct, at Γ."]}, "run_times": {"this_calculation": ["GPAW, GLLB-SC ground state and band-edge search (80 atoms, 12 k-points): 6.8 h on 32 vCPUs (AMD EPYC)."]}}